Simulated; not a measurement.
{"formula": "NdCu4Al8", "space_group": "I4/mmm", "property": "electric field gradients and quadrupole couplings", "method": {"name": "r²SCAN", "program": "our DFT code", "known_error": "In our tests on 74 crystals, 83 quadrupole couplings of various elements lay typically 10% from the measured ones, and within 25% four times in five, though small ones can be far off."}, "notes": ["The gradients are for atoms at rest. Vzz is the tensor's principal value of largest size. A coupling is the size of eQVzz/h, for the isotope's tabulated quadrupole moment Q (Stone, IAEA, INDC(NDS)-0833, 2021). A site's number counts its element's sites in the structure's order.", "In our tests on five metals of lanthanides with 4f in the core, each relaxed in both codes, our DFT code's and VASP's gradients at atoms other than the lanthanide and Pt differed by up to a quarter, and small ones and their asymmetries by more.", "Any hyperfine field from the 4f moments of Nd is left out.", "The remaining notes are on the crystal's structure and ground state.", "Nd is calculated as trivalent, with its 4f electrons held in the core, so their moment and levels are left out. Its PAW file is pslibrary's, regenerated with an added f projector that was set by agreement with VASP."], "caution": "Some of these results are doubtful; see the notes after them.", "structure": {"cell": {"a": 8.794, "c": 5.126}, "sites": [["Nd", "2a", 0, 0, 0], ["Cu", "8f", 0.25, 0.25, 0.25], ["Al", "8i", 0.3493, 0, 0], ["Al", "8j", 0.2785, 0.5, 0]], "relaxed_in": "r²SCAN", "starting_structure": "a calculated one from the Materials Project"}, "values": {"sites": {"Nd": {"Vzz_1e21_V_per_m2": null}, "Cu": {"Vzz_1e21_V_per_m2": -2.18, "asymmetry": 0.66, "Vzz_axis": "at 80° to its shortest bond (to Al)", "isotope": "63Cu", "quadrupole_coupling_size_MHz": 11.6, "highest_NQR_line_MHz": 6.2}, "Al1": {"Vzz_1e21_V_per_m2": 1.54, "asymmetry": 0.47, "isotope": "27Al", "quadrupole_coupling_size_MHz": 5.46, "highest_NQR_line_MHz": 1.58}, "Al2": {"Vzz_1e21_V_per_m2": 1.49, "asymmetry": 0.05, "isotope": "27Al", "quadrupole_coupling_size_MHz": 5.28, "highest_NQR_line_MHz": 1.58}}}, "ground_state": {"method": "r²SCAN", "program": "our DFT code", "energy_above_hull_meV_per_atom": 0, "magnetic_order_without_4f_moments": "none"}, "notes_on_the_results": {"notes": ["In 10²¹ V/m², Vzz comes out as +1.38 (asymmetry 0.00) at Nd. That isn't given as a value, since the 4f electrons are frozen as a round shell, which leaves out their own gradient.", "By Löwdin's projections, Cu's d orbitals hold 9.70 electrons, and dxy + dx²−y² − (dxz + dyz)/2 − dz² is −0.04, with z along the axis of Vzz. These counts move charge from anions to cations, so they compare only between sites with like neighbours, and to about 0.03 electron. A positive imbalance makes Vzz more positive, but uneven p orbitals, which aren't counted, often outweigh it.", "At Al1 and Al2, a coarser mesh of k-points may change the gradient by up to a quarter, or by 0.04 × 10²¹ V/m² where it is small."]}, "run_times": {"this_property": ["Our DFT code, r²SCAN single point with electric field gradients (13 atoms, 1,215 k-points): 10 s on 16 vCPUs (AMD EPYC).", "Our DFT code, r²SCAN single point with electric field gradients (13 atoms, 500 k-points): 24 s on 4 vCPUs (AMD EPYC).", "Our DFT code, r²SCAN single point (13 atoms, 500 k-points): 29 s on 4 vCPUs (AMD EPYC).", "Together these used 6.2 vCPU-minutes."]}}